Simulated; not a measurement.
{"formula": "Ag3SiCl2F6", "space_group": "C2/m", "property": "band gap", "method": {"name": "HSE06, without phonons or spin–orbit coupling", "program": "dft", "known_error": "In our tests HSE06 and r²SCAN disagreed on which magnets are half-metals, as on Co₂MnSi and Co₂FeSi, and we have no test of one spin's gap against measurement."}, "notes": ["HSE06 exaggerates a metal's splitting of the spins, and can make a half-metal of one that really has no such gap, or no moments.", "The calculation keeps the crystal's symmetry, so it could miss a gap that needs orbitals or charges to order, or atoms to pair.", "The remaining notes are on the crystal's structure and ground state.", "Without a U, r²SCAN can turn an insulating oxide or halide with moments into a metal.", "r²SCAN can give a metal moments that are too large, or that the real one lacks, and can choose the wrong order."], "caution": "The crystal's structure or ground state is in some doubt; see the notes after the results.", "structure": {"cell": {"a": 12.579, "b": 6.202, "c": 4.691, "beta": 88.7}, "sites": [["Ag", "2a", 0, 0, 0], ["Ag", "4f", 0.25, 0.25, 0.5], ["Si", "2d", 0, 0.5, 0.5], ["Cl", "4i", 0.1879, 0, 0.1254], ["F", "4i", 0.3917, 0, 0.7165], ["F", "8j", 0.0579, 0.3039, 0.6999]], "relaxed_in": "r²SCAN", "starting_structure": "a calculated one from the Alexandria database"}, "values": {"band_gap_eV": 0.0, "gap_of_one_spin_eV": 4.04, "sizes_of_the_largest_moments_within_atomic_spheres_μB": {"Ag": 0.41, "Cl": 0.13}}, "ground_state": {"method": "r²SCAN", "program": "dft", "energy_above_hull_meV_per_atom": 0, "band_gap_eV": 0.0, "magnetic_order": "ferromagnetic", "kind_of_order_is_decided_in_this_method": false}, "notes_on_the_results": {"notes": ["The bands touch, cross or nearly do, so any gap is under 0.05 eV.", "The band edges aren't followed once the gap has closed, so how far the bands overlap or have crossed is unknown.", "It is a half-metal in HSE06: the majority spin has a gap of 4.04 eV, with the Fermi level about 0.2 eV above the gap's lower edge.", "In r²SCAN it isn't a half-metal.", "The remaining notes are on the crystal's structure and ground state.", "The magnetic order is undecided, since the lowest states are too close to rank with confidence.", "The ground state's Fermi level lies about 0.5 eV below a gap of about 2.7 eV, with 1 hole between them for every 12 atoms."]}, "run_times": {"this_property": ["HSE06 single point with band energies, 4 runs (12 atoms, 90 k-points, spin-polarised): from 58 s (bands at 7 k-points) to 2.3 min (bands at 12 k-points) on 16 vCPUs (Intel Xeon), summing to 6.6 min.", "PBEsol+U single point, 2 runs (12 atoms, 18 k-points, spin-polarised): 6 s each on 4 vCPUs (Intel Xeon).", "PBEsol+U search for the lowest filling of the orbitals (12 atoms, 18 k-points, spin-polarised, light settings): 7 s on 4 vCPUs (Intel Xeon).", "Together these used 1.8 vCPU-hours."]}}